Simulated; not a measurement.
{"formula": "CrCoNi3", "space_group": "P2_1/m", "property": "plasma frequency and Fermi velocity", "method": {"name": "r²SCAN", "program": "The DFT code and BoltzTraP2 26.3.1", "known_error": "In our tests on 28 metals, its plasma frequencies missed the measured ones by 13% in the median and were mostly too high, most of all in the magnets Fe and FeSn, at 1.7 and 2.6 times the measured."}, "notes": ["BoltzTraP2 interpolated the bands from 1292 irreducible k-points. The sums over the Fermi surface are at 300 K, without spin–orbit coupling. The plasma frequency is Drude's, unscreened. All electrons are taken to have one mean free path λ, which isn't calculated. Correlations that make electrons heavier are left out.", "These are the figures of the magnetic order that is given, and can change much with that order.", "The remaining notes are on the crystal's structure and ground state.", "r²SCAN puts the magnetic metals Cr, Fe and Co too low in energy beside many of their compounds, so one that has been made can seem unstable, most of all where that element is among its competing phases.", "A non-collinear magnetic order, of which none was calculated, may be lower.", "r²SCAN can give a metal moments that are too large, or that the real one lacks, and can choose the wrong order."], "caution": "The crystal's structure or ground state is in some doubt; see the notes after the results.", "structure": {"cell": {"a": 4.321, "b": 4.039, "c": 6.671, "beta": 108.98}, "sites": [["Cr", "2e", 0.1351, 0.25, 0.1049], ["Co", "2e", 0.7348, 0.25, 0.3043], ["Ni", "2e", 0.3357, 0.25, 0.5054], ["Ni", "2e", 0.5169, 0.25, 0.8982], ["Ni", "2e", 0.9296, 0.25, 0.6912]], "relaxed_in": "r²SCAN", "starting_structure": "a calculated one from the Alexandria database"}, "values": {"plasma_frequency_eV": 2.85, "rms_fermi_velocity_1e5_m_per_s": 1.91, "resistivity_times_mean_free_path_1e-16_ohm_m2": 14.3, "lowest_plasma_frequency_eV": 2.43, "highest_plasma_frequency_eV": 3.06, "resistivity_times_mean_free_path_along_best_axis_1e-16_ohm_m2": 11.9, "resistivity_times_mean_free_path_along_worst_axis_1e-16_ohm_m2": 17.8, "spin_polarisation_of_current_percent": 41}, "ground_state": {"method": "r²SCAN", "program": "dft", "energy_above_hull_meV_per_atom": 86, "magnetic_order": "ferrimagnetic", "kind_of_order_is_decided_in_this_method": false}, "notes_on_the_results": {"notes": ["The plasma frequency is 3.06 eV along b, 3.02 at 15° from a and 2.43 at 15° from the normal to the ab plane, with a root mean square of 2.85.", "The resistivity times λ is 11.9 × 10⁻¹⁶ Ω m² at 12° from a, 14.3 along b and 17.8 at 12° from the normal to the ab plane, with a harmonic mean of 14.3.", "The mean plasma frequency is 2.39 eV for the majority spin and 1.55 eV for the minority spin, which add in squares. In these sums the two spins have 0.25 and 0.69 states per eV and atom, with root-mean-square velocities of 3.11 and 1.21 × 10⁵ m/s. With one relaxation time, the current's spin polarisation is 41%, in favour of the majority spin.", "The remaining notes are on the crystal's structure and ground state.", "The magnetic order is undecided, since the lowest states are too close to rank with confidence.", "In its magnetic order, a distortion shifts atoms by up to 0.02 Å, which is averaged out in the structure that is given."]}, "run_times": {"this_property": ["r²SCAN single point with band energies, 9 runs (10 atoms, 840 k-points, spin-polarised): from 42 s (bands at 323 k-points) to 2.2 min (bands at 320 k-points) on 16 vCPUs, summing to 12 min.", "BoltzTraP2, band interpolation and Boltzmann transport, 3 runs (10 atoms): from 8 s (18 bands, 185 irreducible k-points) to 15 s (19 bands, 1,292 irreducible k-points) on 4 vCPUs (Intel Xeon), summing to 31 s.", "Together these used 3.3 vCPU-hours."]}}